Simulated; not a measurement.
{"formula": "Cs5CrCl8", "space_group": "Cmmm", "property": "magnetic ground state among collinear orders", "method": {"name": "r²SCAN+U+rVV10 (U = 1 eV on Cr)", "program": "dft", "known_error": "On oxides and halides with a U in our tests, it told rightly whether a magnet has a net moment or is an antiferromagnet in 158 of 184, missed measured ordered moments by 0.3 μB on average, and gave an order to 10 of 11 that really have none. Its competing phases and elements may have used any of our builds. Put on one zero, their energies agreed within 0.13 meV per atom in nine of ten, but about one magnetic run in fifty ended in another state."}, "notes": ["The moments are spins alone, and a site's is that within a sphere whose radius is about 0.4 of its atom's shortest bond.", "In our tests on five chlorides and bromides, the gap in r²SCAN with a U was up to 1.5 eV too narrow."], "caution": "Some of these results are doubtful; see the notes after them.", "structure": {"cell": {"a": 9.697, "b": 13.202, "c": 9.428}, "sites": [["Cs", "2a", 0, 0, 0], ["Cs", "8m", 0.25, 0.25, 0.2548], ["Cr", "2d", 0, 0, 0.5], ["Cl", "4i", 0, 0.2565, 0], ["Cl", "4j", 0, 0.1812, 0.5], ["Cl", "8o", 0.1739, 0, 0.3225]], "relaxed_in": "r²SCAN+U+rVV10 (U = 1 eV on Cr)", "starting_structure": "a guess, made by putting other elements into another crystal's structure, and relaxing or resizing it with learned potentials"}, "values": {"magnetic_order": "ferromagnetic", "kind_of_order_is_decided_in_this_method": false, "net_moment_μB_per_formula_unit": 3.0, "magnetisation_T": 0.058, "site_moments_μB": {"Cr": 2.76}, "list_of_orders": [{"order": "spins opposed in all of the Cr–Cr pairs at 8.19 Å and all at 9.43 Å", "energy_meV_per_magnetic_atom": -0.1}, {"order": "spins opposed in half of the Cr–Cr pairs at 8.19 Å and all at 9.43 Å", "energy_meV_per_magnetic_atom": 0.0}, {"order": "spins opposed in none of the Cr–Cr pairs at 8.19 Å and all at 9.43 Å", "energy_meV_per_magnetic_atom": 0.0}, {"order": "spins opposed in all of the Cr–Cr pairs at 8.19 Å and none at 9.43 Å", "energy_meV_per_magnetic_atom": 0.0}, {"order": "parallel spins", "energy_meV_per_magnetic_atom": 0}]}, "ground_state": {"method": "r²SCAN+U+rVV10", "program": "dft", "energy_above_hull_meV_per_atom": 89}, "notes_on_the_results": {"notes": ["By their coarse meshes of k-points, the list's energies can be several meV off.", "The magnetic order is undecided, since the lowest states are too close to rank with confidence. One of them has opposed spins and no net moment, and the values are for another. The spins lie 8.2 Å or more apart and hardly couple, so they would be paramagnetic at all but the lowest temperatures.", "No state is clearly lower than this one, of those found from seven collinear starts. The list's distances and energies, per Cr, are from rougher runs with fewer k-points, on the structure relaxed from parallel spins. With the full k-points, and relaxed only where that promised a gain, the best other state lies 0.1 meV per Cr lower. That is so slight that parallel spins are shown by convention. The gap depends on the order: in r²SCAN+U+rVV10 and on the same k-points, another state, with opposed spins and no net moment, has a gap that is 0.05 eV wider. The list leaves out further states, from 0.0 up."]}}